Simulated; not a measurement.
{"material": "amorphous Sc₀.₈Ba₀.₂O₁.₄ on GaN", "family": "amorphous insulators on GaN and silicon carbide", "design": {"channel": "GaN", "host": "Sc", "guest": "Ba", "share": 0.2, "nitrogen": 0}, "what": "one periodic stack of amorphous Sc₀.₈Ba₀.₂O₁.₄ and GaN(0001), with two interfaces", "formula": "Ba9Ga120Sc36H18N120O72", "method": "Quenched from the melt with the learned potential PET-MAD, and partly relaxed in r²SCAN with the channel's inner planes held. The barriers use this stack's line-up, HSE06 edges for the channel, and dielectric-dependent PBE0 edges for the vibrating glass. The channel is two mirrored halves, whose backs are capped with hydrogen and face each other across a gap.", "check_against_measurements": {"summary": "Barriers for holes were compared with 18 photoemission values from three groups, mostly of simple oxides on GaN. A change of insulator within one group's values was 0.63 eV off, against 1.03 eV for predicting no change, but among the metal oxides alone it was hardly better than predicting no change. Barriers for electrons failed the same check (1.6 eV off, no better than no change), and oxynitrides, the interface's own dipole and the other properties are unchecked.", "properties": {"barrier for holes": {"bar": "missed, with an error in a change of 0.63 eV, where 0.5 was allowed and predicting no change gives 1.03", "least_change_taken_as_resolved": "0.65 eV"}}, "failed": {"barrier for electrons": "an error in a change of 1.63 eV, against a bar of 0.50 and 1.60 for predicting no change"}}, "known_limit": "Against 12 measured cases on GaN and SiC, ten of this method's conduction edges were within about 0.8 eV, as often high as low. MgO's was about 3 eV too low, and that of an oxide of Al and Ti 1.5 eV too high. So a change in the barrier for electrons between insulators was no better than predicting none.", "caveats": ["By our own rule, a cell is partly crystallised if its cations' strongest Bragg peak is over half a perfect crystal's. Glassy ones have 0.15 to 0.4 of it, and some lie between.", "The hybrid's gaps of these glasses can miss those of real films by about 2 eV either way. Silica's is 9.9 eV against a measured 8.9 (Afanas'ev and Stesmans, 2000), and MgO's barriers on GaN are 2.3 eV for holes and 0.1 for electrons, against a measured 1.2 and 2.8 (Supardan and colleagues, 2019)."], "quench_ps": 13.8, "partly_crystallised": false, "strongest_bragg_peak_of_the_cations": 0.261, "barriers_ev": {"electrons": 1.535, "holes": 0.916}, "r2scan_gap_at_one_k_point_ev": 2.308, "largest_force_left_ev_angstrom": 0.085, "structure_from_learned_potential": {"lattice_angstrom": [[9.567, 5.524, 0.0], [-9.567, 5.524, 0.0], [0.0, 0.0, 49.694]], "sites_fractional": [["Ga", 0.0022, 0.4993, 0.5644], ["Ga", 0.1666, 0.8289, 0.563], ["Ga", 0.9994, 0.9986, 0.562], ["Ga", 0.1727, 0.3359, 0.5648], ["Ga", 0.3352, 0.6657, 0.565], ["Ga", 0.3321, 0.1636, 0.5661], ["Ga", 0.5009, 0.4992, 0.5667], ["Ga", 0.6671, 0.8322, 0.5642], ["Ga", 0.5023, 0.0018, 0.5651], ["Ga", 0.6689, 0.3335, 0.5656], ["Ga", 0.8347, 0.6669, 0.5646], ["Ga", 0.8364, 0.1667, 0.5624], ["N", 0.1688, 0.6637, 0.5512], ["N", 0.3347, 0.9991, 0.552], ["N", 0.1689, 0.1678, 0.5517], ["N", 0.3384, 0.5018, 0.5518], ["N", 0.5005, 0.8339, 0.552], ["N", 0.5001, 0.3318, 0.5535], ["N", 0.6659, 0.6643, 0.5519], ["N", 0.8322, 0.9986, 0.5507], ["N", 0.6687, 0.1681, 0.5516], ["N", 0.8346, 0.4989, 0.5518], ["N", 0.0003, 0.8311, 0.5507], ["N", 0.0039, 0.3336, 0.5515], ["Ga", 0.1673, 0.666, 0.5121], ["Ga", 0.3339, 0.0005, 0.5126], ["Ga", 0.1677, 0.1675, 0.5124], ["Ga", 0.3346, 0.5005, 0.5126], ["Ga", 0.4999, 0.8334, 0.5126], ["Ga", 0.4999, 0.3334, 0.5133], ["Ga", 0.6663, 0.666, 0.5127], ["Ga", 0.8328, 0.9995, 0.5117], ["Ga", 0.6664, 0.1669, 0.5123], ["Ga", 0.8333, 0.4996, 0.5126], ["Ga", 0.9998, 0.8323, 0.5119], ["Ga", 0.0011, 0.334, 0.5122], ["N", 0.0, 0.5, 0.4995], ["N", 0.1667, 0.8333, 0.4995], ["N", 0.0, 0.0, 0.4995], ["N", 0.1667, 0.3333, 0.4995], ["N", 0.3333, 0.6667, 0.4995], ["N", 0.3333, 0.1667, 0.4995], ["N", 0.5, 0.5, 0.4995], ["N", 0.6667, 0.8333, 0.4995], ["N", 0.5, 0.0, 0.4995], ["N", 0.6667, 0.3333, 0.4995], ["N", 0.8333, 0.6667, 0.4995], ["N", 0.8333, 0.1667, 0.4995], ["Ga", 0.0, 0.5, 0.4601], ["Ga", 0.1667, 0.8333, 0.4601], ["Ga", 0.0, 0.0, 0.4601], ["Ga", 0.1667, 0.3333, 0.4601], ["Ga", 0.3333, 0.6667, 0.4601], ["Ga", 0.3333, 0.1667, 0.4601], ["Ga", 0.5, 0.5, 0.4601], ["Ga", 0.6667, 0.8333, 0.4601], ["Ga", 0.5, 0.0, 0.4601], ["Ga", 0.6667, 0.3333, 0.4601], ["Ga", 0.8333, 0.6667, 0.4601], ["Ga", 0.8333, 0.1667, 0.4601], ["N", 0.1667, 0.6667, 0.4472], ["N", 0.3333, 1.0, 0.4472], ["N", 0.1667, 0.1667, 0.4472], ["N", 0.3333, 0.5, 0.4472], ["N", 0.5, 0.8333, 0.4472], ["N", 0.5, 0.3333, 0.4472], ["N", 0.6667, 0.6667, 0.4472], ["N", 0.8333, 1.0, 0.4472], ["N", 0.6667, 0.1667, 0.4472], ["N", 0.8333, 0.5, 0.4472], ["N", 0.0, 0.8333, 0.4472], ["N", 1.0, 0.3333, 0.4472], ["Ga", 0.1667, 0.6667, 0.4078], ["Ga", 0.3333, 1.0, 0.4078], ["Ga", 0.1667, 0.1667, 0.4078], ["Ga", 0.3333, 0.5, 0.4078], ["Ga", 0.5, 0.8333, 0.4078], ["Ga", 0.5, 0.3333, 0.4078], ["Ga", 0.6667, 0.6667, 0.4078], ["Ga", 0.8333, 1.0, 0.4078], ["Ga", 0.6667, 0.1667, 0.4078], ["Ga", 0.8333, 0.5, 0.4078], ["Ga", 0.0, 0.8333, 0.4078], ["Ga", 1.0, 0.3333, 0.4078], ["N", 0.0, 0.5, 0.3949], ["N", 0.1667, 0.8333, 0.3949], ["N", 0.0, 0.0, 0.3949], ["N", 0.1667, 0.3333, 0.3949], ["N", 0.3333, 0.6667, 0.3949], ["N", 0.3333, 0.1667, 0.3949], ["N", 0.5, 0.5, 0.3949], ["N", 0.6667, 0.8333, 0.3949], ["N", 0.5, 0.0, 0.3949], ["N", 0.6667, 0.3333, 0.3949], ["N", 0.8333, 0.6667, 0.3949], ["N", 0.8333, 0.1667, 0.3949], ["Ga", 0.0, 0.5, 0.3556], ["Ga", 0.1667, 0.8333, 0.3556], ["Ga", 0.0, 0.0, 0.3556], ["Ga", 0.1667, 0.3333, 0.3556], ["Ga", 0.3333, 0.6667, 0.3556], ["Ga", 0.3333, 0.1667, 0.3556], ["Ga", 0.5, 0.5, 0.3556], ["Ga", 0.6667, 0.8333, 0.3556], ["Ga", 0.5, 0.0, 0.3556], ["Ga", 0.6667, 0.3333, 0.3556], ["Ga", 0.8333, 0.6667, 0.3556], ["Ga", 0.8333, 0.1667, 0.3556], ["N", 0.1667, 0.6667, 0.3427], ["N", 0.3333, 1.0, 0.3427], ["N", 0.1667, 0.1667, 0.3427], ["N", 0.3333, 0.5, 0.3427], ["N", 0.5, 0.8333, 0.3427], ["N", 0.5, 0.3333, 0.3427], ["N", 0.6667, 0.6667, 0.3427], ["N", 0.8333, 1.0, 0.3427], ["N", 0.6667, 0.1667, 0.3427], ["N", 0.8333, 0.5, 0.3427], ["N", 0.0, 0.8333, 0.3427], ["N", 1.0, 0.3333, 0.3427], ["H", 0.3333, 1.0, 0.3221], ["H", 0.1667, 0.1667, 0.3221], ["H", 0.3333, 0.5, 0.3221], ["H", 0.5, 0.8333, 0.3221], ["H", 0.6667, 0.6667, 0.3221], ["H", 0.6667, 0.1667, 0.3221], ["H", 0.8333, 0.5, 0.3221], ["H", 0.0, 0.8333, 0.3221], ["H", 1.0, 0.3333, 0.3221], ["Ga", 0.0045, 0.5074, 0.9975], ["Ga", 0.1721, 0.8467, 0.9969], ["Ga", 0.984, 0.9855, 0.0008], ["Ga", 0.1592, 0.3264, 0.9982], ["Ga", 0.3385, 0.6696, 0.0053], ["Ga", 0.3356, 0.1735, 0.0011], ["Ga", 0.5046, 0.5012, 0.9985], ["Ga", 0.6931, 0.8435, 0.9989], ["Ga", 0.5005, 0.0056, 0.9983], ["Ga", 0.6665, 0.3344, 0.9979], ["Ga", 0.8352, 0.6733, 0.006], ["Ga", 0.8312, 0.1707, 0.0004], ["N", 0.1731, 0.6771, 0.0114], ["N", 0.3363, 0.005, 0.0132], ["N", 0.1578, 0.1596, 0.0117], ["N", 0.3316, 0.4967, 0.0115], ["N", 0.5118, 0.8374, 0.0095], ["N", 0.5054, 0.3394, 0.0135], ["N", 0.6657, 0.6683, 0.0137], ["N", 0.836, 0.011, 0.0155], ["N", 0.6647, 0.1701, 0.0131], ["N", 0.8359, 0.5038, 0.0117], ["N", 0.0048, 0.8333, 0.0142], ["N", 0.001, 0.3398, 0.012], ["Ga", 0.1655, 0.6682, 0.0519], ["Ga", 0.3338, 0.0004, 0.0519], ["Ga", 0.1653, 0.1656, 0.0516], ["Ga", 0.3329, 0.4974, 0.0521], ["Ga", 0.5038, 0.8364, 0.0518], ["Ga", 0.5016, 0.3341, 0.0522], ["Ga", 0.6649, 0.6666, 0.053], ["Ga", 0.8336, 0.0018, 0.0534], ["Ga", 0.6664, 0.1675, 0.0519], ["Ga", 0.8334, 0.4985, 0.052], ["Ga", 0.0025, 0.8351, 0.0533], ["Ga", 0.0, 0.3337, 0.0515], ["N", 0.0, 0.5, 0.0651], ["N", 0.1667, 0.8333, 0.0651], ["N", 0.0, 0.0, 0.0651], ["N", 0.1667, 0.3333, 0.0651], ["N", 0.3333, 0.6667, 0.0651], ["N", 0.3333, 0.1667, 0.0651], ["N", 0.5, 0.5, 0.0651], ["N", 0.6667, 0.8333, 0.0651], ["N", 0.5, 0.0, 0.0651], ["N", 0.6667, 0.3333, 0.0651], ["N", 0.8333, 0.6667, 0.0651], ["N", 0.8333, 0.1667, 0.0651], ["Ga", 0.0, 0.5, 0.1045], ["Ga", 0.1667, 0.8333, 0.1045], ["Ga", 0.0, 0.0, 0.1045], ["Ga", 0.1667, 0.3333, 0.1045], ["Ga", 0.3333, 0.6667, 0.1045], ["Ga", 0.3333, 0.1667, 0.1045], ["Ga", 0.5, 0.5, 0.1045], ["Ga", 0.6667, 0.8333, 0.1045], ["Ga", 0.5, 0.0, 0.1045], ["Ga", 0.6667, 0.3333, 0.1045], ["Ga", 0.8333, 0.6667, 0.1045], ["Ga", 0.8333, 0.1667, 0.1045], ["N", 0.1667, 0.6667, 0.1174], ["N", 0.3333, 1.0, 0.1174], ["N", 0.1667, 0.1667, 0.1174], ["N", 0.3333, 0.5, 0.1174], ["N", 0.5, 0.8333, 0.1174], ["N", 0.5, 0.3333, 0.1174], ["N", 0.6667, 0.6667, 0.1174], ["N", 0.8333, 1.0, 0.1174], ["N", 0.6667, 0.1667, 0.1174], ["N", 0.8333, 0.5, 0.1174], ["N", 0.0, 0.8333, 0.1174], ["N", 1.0, 0.3333, 0.1174], ["Ga", 0.1667, 0.6667, 0.1568], ["Ga", 0.3333, 1.0, 0.1568], ["Ga", 0.1667, 0.1667, 0.1568], ["Ga", 0.3333, 0.5, 0.1568], ["Ga", 0.5, 0.8333, 0.1568], ["Ga", 0.5, 0.3333, 0.1568], ["Ga", 0.6667, 0.6667, 0.1568], ["Ga", 0.8333, 1.0, 0.1568], ["Ga", 0.6667, 0.1667, 0.1568], ["Ga", 0.8333, 0.5, 0.1568], ["Ga", 0.0, 0.8333, 0.1568], ["Ga", 1.0, 0.3333, 0.1568], ["N", 0.0, 0.5, 0.1697], ["N", 0.1667, 0.8333, 0.1697], ["N", 0.0, 0.0, 0.1697], ["N", 0.1667, 0.3333, 0.1697], ["N", 0.3333, 0.6667, 0.1697], ["N", 0.3333, 0.1667, 0.1697], ["N", 0.5, 0.5, 0.1697], ["N", 0.6667, 0.8333, 0.1697], ["N", 0.5, 0.0, 0.1697], ["N", 0.6667, 0.3333, 0.1697], ["N", 0.8333, 0.6667, 0.1697], ["N", 0.8333, 0.1667, 0.1697], ["Ga", 0.0, 0.5, 0.2091], ["Ga", 0.1667, 0.8333, 0.2091], ["Ga", 0.0, 0.0, 0.2091], ["Ga", 0.1667, 0.3333, 0.2091], ["Ga", 0.3333, 0.6667, 0.2091], ["Ga", 0.3333, 0.1667, 0.2091], ["Ga", 0.5, 0.5, 0.2091], ["Ga", 0.6667, 0.8333, 0.2091], ["Ga", 0.5, 0.0, 0.2091], ["Ga", 0.6667, 0.3333, 0.2091], ["Ga", 0.8333, 0.6667, 0.2091], ["Ga", 0.8333, 0.1667, 0.2091], ["N", 0.1667, 0.6667, 0.2219], ["N", 0.3333, 1.0, 0.2219], ["N", 0.1667, 0.1667, 0.2219], ["N", 0.3333, 0.5, 0.2219], ["N", 0.5, 0.8333, 0.2219], ["N", 0.5, 0.3333, 0.2219], ["N", 0.6667, 0.6667, 0.2219], ["N", 0.8333, 1.0, 0.2219], ["N", 0.6667, 0.1667, 0.2219], ["N", 0.8333, 0.5, 0.2219], ["N", 0.0, 0.8333, 0.2219], ["N", 1.0, 0.3333, 0.2219], ["H", 0.3333, 1.0, 0.2425], ["H", 0.1667, 0.1667, 0.2425], ["H", 0.3333, 0.5, 0.2425], ["H", 0.5, 0.8333, 0.2425], ["H", 0.6667, 0.6667, 0.2425], ["H", 0.6667, 0.1667, 0.2425], ["H", 0.8333, 0.5, 0.2425], ["H", 0.0, 0.8333, 0.2425], ["H", 1.0, 0.3333, 0.2425], ["O", 0.4839, 0.1332, 0.9136], ["O", 0.254, 0.172, 0.9166], ["O", 0.9526, 0.7639, 0.7039], ["Sc", 0.8375, 0.1134, 0.7157], ["Ba", 0.5524, 0.5276, 0.8408], ["Sc", 0.3614, 0.3819, 0.9394], ["O", 0.6455, 0.7245, 0.7064], ["O", 0.4064, 0.3314, 0.7438], ["Sc", 0.0121, 0.6943, 0.7384], ["O", 0.0071, 0.5004, 0.6018], ["O", 0.3395, 0.379, 0.6574], ["O", 0.5249, 0.519, 0.9622], ["Ba", 0.4788, 0.2891, 0.6392], ["Ba", 0.499, 0.9943, 0.8733], ["O", 0.2909, 0.7375, 0.796], ["O", 0.3687, 0.0964, 0.7798], ["O", 0.8505, 0.3377, 0.6457], ["Sc", 0.2462, 0.5245, 0.8854], ["Sc", 0.2408, 0.8887, 0.785], ["O", 0.1128, 0.3334, 0.7958], ["O", 0.8295, 0.9752, 0.7471], ["O", 0.1917, 0.8801, 0.7442], ["O", 0.2366, 0.4892, 0.7511], ["O", 0.0135, 0.5454, 0.7625], ["Sc", 0.0808, 0.0975, 0.6763], ["O", 0.094, 0.9428, 0.6558], ["O", 0.805, 0.385, 0.8674], ["Ba", 0.7371, 0.5388, 0.9324], ["Ba", 0.5829, 0.8474, 0.7748], ["Sc", 0.8421, 0.5046, 0.6233], ["O", 0.3105, 0.1397, 0.603], ["O", 0.1879, 0.3628, 0.6015], ["O", 0.1343, 0.1565, 0.7597], ["Sc", 0.1042, 0.4441, 0.9388], ["O", 0.4826, 0.0205, 0.962], ["O", 0.841, 0.8702, 0.9732], ["Sc", 0.8638, 0.2517, 0.8784], ["Sc", 0.6739, 0.87, 0.6775], ["Sc", 0.0237, 0.3252, 0.6231], ["O", 0.6508, 0.9989, 0.7022], ["O", 0.0464, 0.402, 0.9002], ["O", 0.9926, 0.2151, 0.853], ["Sc", 0.0485, 0.4281, 0.7333], ["Sc", 0.9037, 0.737, 0.6653], ["Ba", 0.6334, 0.4146, 0.7705], ["O", 0.4967, 0.5018, 0.6048], ["O", 0.3332, 0.8284, 0.6459], ["O", 0.321, 0.7147, 0.8684], ["O", 0.15, 0.3169, 0.9606], ["Sc", 0.1433, 0.9737, 0.6166], ["O", 0.9893, 0.9829, 0.5989], ["O", 0.3552, 0.2223, 0.9657], ["O", 0.8514, 0.1669, 0.6006], ["Sc", 0.4173, 0.2439, 0.8919], ["Sc", 0.6997, 0.1663, 0.6222], ["O", 0.7265, 0.5529, 0.6501], ["O", 0.2986, 0.5218, 0.9237], ["Sc", 0.3476, 0.1543, 0.8201], ["O", 0.7222, 0.0499, 0.8584], ["O", 0.8377, 0.6882, 0.7542], ["O", 0.0076, 0.6386, 0.6512], ["O", 0.5299, 0.017, 0.6021], ["Sc", 0.6591, 0.1609, 0.9422], ["Sc", 0.2172, 0.7293, 0.8383], ["O", 0.6235, 0.6669, 0.7922], ["Sc", 0.142, 0.5345, 0.7885], ["Sc", 0.8515, 0.0274, 0.8371], ["Sc", 0.1687, 0.2956, 0.8332], ["Sc", 0.3406, 0.5045, 0.6292], ["O", 0.1674, 0.9046, 0.9629], ["O", 0.6892, 0.3372, 0.9611], ["O", 0.1536, 0.1047, 0.8322], ["O", 0.6789, 0.9993, 0.644], ["Sc", 0.8498, 0.9946, 0.6236], ["Sc", 0.1756, 0.6794, 0.6248], ["Sc", 0.8258, 0.8199, 0.725], ["O", 0.8936, 0.2475, 0.7489], ["O", 0.509, 0.4281, 0.9082], ["O", 0.3378, 0.6738, 0.6027], ["Sc", 0.8251, 0.7281, 0.7966], ["O", 0.0586, 0.5816, 0.7083], ["O", 0.0413, 0.7211, 0.8547], ["O", 0.6826, 0.3288, 0.6034], ["O", 0.7763, 0.5427, 0.8136], ["O", 0.5122, 0.6904, 0.648], ["O", 0.9994, 0.3102, 0.6985], ["O", 0.2796, 0.9374, 0.8286], ["O", 0.046, 0.8273, 0.7973], ["Sc", 0.2671, 0.1146, 0.7419], ["O", 0.2306, 0.1116, 0.7022], ["O", 0.46, 0.2294, 0.8527], ["O", 0.0759, 0.5315, 0.8262], ["O", 0.8937, 0.9884, 0.6945], ["O", 0.0069, 0.1585, 0.6442], ["Ba", 0.243, 0.8735, 0.6891], ["O", 0.8171, 0.6484, 0.6013], ["Sc", 0.2783, 0.3511, 0.7714], ["Sc", 0.6668, 0.6658, 0.6244], ["Ba", 0.9429, 0.0725, 0.9341], ["Sc", 0.0622, 0.8918, 0.8352], ["O", 0.1539, 0.8167, 0.6001], ["Sc", 0.4959, 0.8431, 0.625], ["Sc", 0.3242, 0.0639, 0.9435], ["O", 0.6711, 0.8325, 0.6015], ["O", 0.3037, 0.4313, 0.8591], ["O", 0.8604, 0.8443, 0.8332], ["O", 0.8076, 0.142, 0.9644], ["O", 0.157, 0.4979, 0.6472], ["O", 0.8031, 0.037, 0.7998], ["Ba", 0.4048, 0.493, 0.7028], ["Sc", 0.9482, 0.1401, 0.7731], ["O", 0.7655, 0.1433, 0.9112], ["Sc", 0.9034, 0.5276, 0.8411], ["Sc", 0.0051, 0.4617, 0.6739], ["O", 0.0244, 0.5302, 0.9613], ["O", 0.3746, 0.3455, 0.8061], ["O", 0.8031, 0.8317, 0.649]]}, "structure_after_r2scan": {"lattice_angstrom": [[9.567, 5.524, 0.0], [-9.567, 5.524, 0.0], [0.0, 0.0, 49.694]], "sites_fractional": [["Ga", 0.0, 0.4966, 0.5644], ["Ga", 0.1646, 0.8267, 0.5632], ["Ga", 0.9974, 0.9956, 0.5624], ["Ga", 0.1703, 0.3333, 0.5649], ["Ga", 0.3328, 0.663, 0.5649], ["Ga", 0.3294, 0.1604, 0.5662], ["Ga", 0.4982, 0.4963, 0.5666], ["Ga", 0.6647, 0.829, 0.5642], ["Ga", 0.5002, 0.9991, 0.5649], ["Ga", 0.6667, 0.3303, 0.5655], ["Ga", 0.8327, 0.6642, 0.5646], ["Ga", 0.8347, 0.1637, 0.5626], ["N", 0.1667, 0.6617, 0.5513], ["N", 0.3327, 0.9967, 0.5519], ["N", 0.1664, 0.1651, 0.5519], ["N", 0.336, 0.4991, 0.5519], ["N", 0.4985, 0.8312, 0.552], ["N", 0.4979, 0.329, 0.5535], ["N", 0.664, 0.6616, 0.552], ["N", 0.8306, 0.9958, 0.5508], ["N", 0.6676, 0.1655, 0.5516], ["N", 0.8327, 0.4964, 0.5519], ["N", 0.9986, 0.8287, 0.5508], ["N", 0.0019, 0.3311, 0.5516], ["Ga", 0.1669, 0.6659, 0.5123], ["Ga", 0.3336, 0.0001, 0.5127], ["Ga", 0.1674, 0.1672, 0.5126], ["Ga", 0.3343, 0.5002, 0.5127], ["Ga", 0.4996, 0.8331, 0.5127], ["Ga", 0.4996, 0.333, 0.5134], ["Ga", 0.666, 0.6655, 0.5128], ["Ga", 0.8326, 0.9992, 0.5119], ["Ga", 0.6665, 0.1668, 0.5124], ["Ga", 0.8332, 0.4995, 0.5127], ["Ga", 0.9995, 0.8321, 0.512], ["Ga", 0.0009, 0.3336, 0.5124], ["N", 0.0, 0.5, 0.4995], ["N", 0.1667, 0.8333, 0.4995], ["N", 0.0, 0.0, 0.4995], ["N", 0.1667, 0.3333, 0.4995], ["N", 0.3333, 0.6667, 0.4995], ["N", 0.3333, 0.1667, 0.4995], ["N", 0.5, 0.5, 0.4995], ["N", 0.6667, 0.8333, 0.4995], ["N", 0.5, 0.0, 0.4995], ["N", 0.6667, 0.3333, 0.4995], ["N", 0.8333, 0.6667, 0.4995], ["N", 0.8333, 0.1667, 0.4995], ["Ga", 0.0, 0.5, 0.4601], ["Ga", 0.1667, 0.8333, 0.4601], ["Ga", 0.0, 0.0, 0.4601], ["Ga", 0.1667, 0.3333, 0.4601], ["Ga", 0.3333, 0.6667, 0.4601], ["Ga", 0.3333, 0.1667, 0.4601], ["Ga", 0.5, 0.5, 0.4601], ["Ga", 0.6667, 0.8333, 0.4601], ["Ga", 0.5, 0.0, 0.4601], ["Ga", 0.6667, 0.3333, 0.4601], ["Ga", 0.8333, 0.6667, 0.4601], ["Ga", 0.8333, 0.1667, 0.4601], ["N", 0.1667, 0.6667, 0.4472], ["N", 0.3333, 1.0, 0.4472], ["N", 0.1667, 0.1667, 0.4472], ["N", 0.3333, 0.5, 0.4472], ["N", 0.5, 0.8333, 0.4472], ["N", 0.5, 0.3333, 0.4472], ["N", 0.6667, 0.6667, 0.4472], ["N", 0.8333, 1.0, 0.4472], ["N", 0.6667, 0.1667, 0.4472], ["N", 0.8333, 0.5, 0.4472], ["N", 0.0, 0.8333, 0.4472], ["N", 1.0, 0.3333, 0.4472], ["Ga", 0.1667, 0.6667, 0.4078], ["Ga", 0.3333, 1.0, 0.4078], ["Ga", 0.1667, 0.1667, 0.4078], ["Ga", 0.3333, 0.5, 0.4078], ["Ga", 0.5, 0.8333, 0.4078], ["Ga", 0.5, 0.3333, 0.4078], ["Ga", 0.6667, 0.6667, 0.4078], ["Ga", 0.8333, 1.0, 0.4078], ["Ga", 0.6667, 0.1667, 0.4078], ["Ga", 0.8333, 0.5, 0.4078], ["Ga", 0.0, 0.8333, 0.4078], ["Ga", 1.0, 0.3333, 0.4078], ["N", 0.0, 0.5, 0.3949], ["N", 0.1667, 0.8333, 0.3949], ["N", 0.0, 0.0, 0.3949], ["N", 0.1667, 0.3333, 0.3949], ["N", 0.3333, 0.6667, 0.3949], ["N", 0.3333, 0.1667, 0.3949], ["N", 0.5, 0.5, 0.3949], ["N", 0.6667, 0.8333, 0.3949], ["N", 0.5, 0.0, 0.3949], ["N", 0.6667, 0.3333, 0.3949], ["N", 0.8333, 0.6667, 0.3949], ["N", 0.8333, 0.1667, 0.3949], ["Ga", 0.0, 0.5, 0.3556], ["Ga", 0.1667, 0.8333, 0.3556], ["Ga", 0.0, 0.0, 0.3556], ["Ga", 0.1667, 0.3333, 0.3556], ["Ga", 0.3333, 0.6667, 0.3556], ["Ga", 0.3333, 0.1667, 0.3556], ["Ga", 0.5, 0.5, 0.3556], ["Ga", 0.6667, 0.8333, 0.3556], ["Ga", 0.5, 0.0, 0.3556], ["Ga", 0.6667, 0.3333, 0.3556], ["Ga", 0.8333, 0.6667, 0.3556], ["Ga", 0.8333, 0.1667, 0.3556], ["N", 0.1667, 0.6667, 0.3427], ["N", 0.3333, 1.0, 0.3427], ["N", 0.1667, 0.1667, 0.3427], ["N", 0.3333, 0.5, 0.3427], ["N", 0.5, 0.8333, 0.3427], ["N", 0.5, 0.3333, 0.3427], ["N", 0.6667, 0.6667, 0.3427], ["N", 0.8333, 1.0, 0.3427], ["N", 0.6667, 0.1667, 0.3427], ["N", 0.8333, 0.5, 0.3427], ["N", 0.0, 0.8333, 0.3427], ["N", 1.0, 0.3333, 0.3427], ["H", 0.3333, 1.0, 0.3221], ["H", 0.1667, 0.1667, 0.3221], ["H", 0.3333, 0.5, 0.3221], ["H", 0.5, 0.8333, 0.3221], ["H", 0.6667, 0.6667, 0.3221], ["H", 0.6667, 0.1667, 0.3221], ["H", 0.8333, 0.5, 0.3221], ["H", 0.0, 0.8333, 0.3221], ["H", 1.0, 0.3333, 0.3221], ["Ga", 0.0013, 0.5077, 0.9975], ["Ga", 0.1705, 0.845, 0.9976], ["Ga", 0.9867, 0.9846, 0.0017], ["Ga", 0.157, 0.3261, 0.9986], ["Ga", 0.3359, 0.6685, 0.0053], ["Ga", 0.3352, 0.1727, 0.0012], ["Ga", 0.5009, 0.4991, 0.999], ["Ga", 0.6872, 0.8386, 0.0], ["Ga", 0.4992, 0.0052, 0.9985], ["Ga", 0.6663, 0.3344, 0.9978], ["Ga", 0.8351, 0.6848, 0.0024], ["Ga", 0.8298, 0.1691, 0.9998], ["N", 0.1711, 0.6756, 0.0118], ["N", 0.3355, 0.0046, 0.0133], ["N", 0.1582, 0.1606, 0.012], ["N", 0.329, 0.4961, 0.0118], ["N", 0.5093, 0.8366, 0.0101], ["N", 0.5043, 0.3379, 0.0135], ["N", 0.6612, 0.6648, 0.0142], ["N", 0.8355, 0.0084, 0.0149], ["N", 0.6647, 0.1695, 0.013], ["N", 0.8339, 0.5096, 0.0106], ["N", 0.0065, 0.8339, 0.0151], ["N", 0.9981, 0.3388, 0.0121], ["Ga", 0.1651, 0.6682, 0.0519], ["Ga", 0.3335, 0.0004, 0.0519], ["Ga", 0.1652, 0.1655, 0.0517], ["Ga", 0.3327, 0.4975, 0.0521], ["Ga", 0.5035, 0.8363, 0.0518], ["Ga", 0.5017, 0.334, 0.0521], ["Ga", 0.6654, 0.6658, 0.0529], ["Ga", 0.8339, 0.0019, 0.0531], ["Ga", 0.6663, 0.1675, 0.0517], ["Ga", 0.8328, 0.5005, 0.051], ["Ga", 0.0015, 0.8336, 0.0534], ["Ga", 0.9994, 0.3339, 0.0514], ["N", 0.0, 0.5, 0.0651], ["N", 0.1667, 0.8333, 0.0651], ["N", 0.0, 0.0, 0.0651], ["N", 0.1667, 0.3333, 0.0651], ["N", 0.3333, 0.6667, 0.0651], ["N", 0.3333, 0.1667, 0.0651], ["N", 0.5, 0.5, 0.0651], ["N", 0.6667, 0.8333, 0.0651], ["N", 0.5, 0.0, 0.0651], ["N", 0.6667, 0.3333, 0.0651], ["N", 0.8333, 0.6667, 0.0651], ["N", 0.8333, 0.1667, 0.0651], ["Ga", 0.0, 0.5, 0.1045], ["Ga", 0.1667, 0.8333, 0.1045], ["Ga", 0.0, 0.0, 0.1045], ["Ga", 0.1667, 0.3333, 0.1045], ["Ga", 0.3333, 0.6667, 0.1045], ["Ga", 0.3333, 0.1667, 0.1045], ["Ga", 0.5, 0.5, 0.1045], ["Ga", 0.6667, 0.8333, 0.1045], ["Ga", 0.5, 0.0, 0.1045], ["Ga", 0.6667, 0.3333, 0.1045], ["Ga", 0.8333, 0.6667, 0.1045], ["Ga", 0.8333, 0.1667, 0.1045], ["N", 0.1667, 0.6667, 0.1174], ["N", 0.3333, 1.0, 0.1174], ["N", 0.1667, 0.1667, 0.1174], ["N", 0.3333, 0.5, 0.1174], ["N", 0.5, 0.8333, 0.1174], ["N", 0.5, 0.3333, 0.1174], ["N", 0.6667, 0.6667, 0.1174], ["N", 0.8333, 1.0, 0.1174], ["N", 0.6667, 0.1667, 0.1174], ["N", 0.8333, 0.5, 0.1174], ["N", 0.0, 0.8333, 0.1174], ["N", 1.0, 0.3333, 0.1174], ["Ga", 0.1667, 0.6667, 0.1568], ["Ga", 0.3333, 1.0, 0.1568], ["Ga", 0.1667, 0.1667, 0.1568], ["Ga", 0.3333, 0.5, 0.1568], ["Ga", 0.5, 0.8333, 0.1568], ["Ga", 0.5, 0.3333, 0.1568], ["Ga", 0.6667, 0.6667, 0.1568], ["Ga", 0.8333, 1.0, 0.1568], ["Ga", 0.6667, 0.1667, 0.1568], ["Ga", 0.8333, 0.5, 0.1568], ["Ga", 0.0, 0.8333, 0.1568], ["Ga", 1.0, 0.3333, 0.1568], ["N", 0.0, 0.5, 0.1697], ["N", 0.1667, 0.8333, 0.1697], ["N", 0.0, 0.0, 0.1697], ["N", 0.1667, 0.3333, 0.1697], ["N", 0.3333, 0.6667, 0.1697], ["N", 0.3333, 0.1667, 0.1697], ["N", 0.5, 0.5, 0.1697], ["N", 0.6667, 0.8333, 0.1697], ["N", 0.5, 0.0, 0.1697], ["N", 0.6667, 0.3333, 0.1697], ["N", 0.8333, 0.6667, 0.1697], ["N", 0.8333, 0.1667, 0.1697], ["Ga", 0.0, 0.5, 0.2091], ["Ga", 0.1667, 0.8333, 0.2091], ["Ga", 0.0, 0.0, 0.2091], ["Ga", 0.1667, 0.3333, 0.2091], ["Ga", 0.3333, 0.6667, 0.2091], ["Ga", 0.3333, 0.1667, 0.2091], ["Ga", 0.5, 0.5, 0.2091], ["Ga", 0.6667, 0.8333, 0.2091], ["Ga", 0.5, 0.0, 0.2091], ["Ga", 0.6667, 0.3333, 0.2091], ["Ga", 0.8333, 0.6667, 0.2091], ["Ga", 0.8333, 0.1667, 0.2091], ["N", 0.1667, 0.6667, 0.2219], ["N", 0.3333, 1.0, 0.2219], ["N", 0.1667, 0.1667, 0.2219], ["N", 0.3333, 0.5, 0.2219], ["N", 0.5, 0.8333, 0.2219], ["N", 0.5, 0.3333, 0.2219], ["N", 0.6667, 0.6667, 0.2219], ["N", 0.8333, 1.0, 0.2219], ["N", 0.6667, 0.1667, 0.2219], ["N", 0.8333, 0.5, 0.2219], ["N", 0.0, 0.8333, 0.2219], ["N", 1.0, 0.3333, 0.2219], ["H", 0.3333, 1.0, 0.2425], ["H", 0.1667, 0.1667, 0.2425], ["H", 0.3333, 0.5, 0.2425], ["H", 0.5, 0.8333, 0.2425], ["H", 0.6667, 0.6667, 0.2425], ["H", 0.6667, 0.1667, 0.2425], ["H", 0.8333, 0.5, 0.2425], ["H", 0.0, 0.8333, 0.2425], ["H", 1.0, 0.3333, 0.2425], ["O", 0.4736, 0.122, 0.9138], ["O", 0.242, 0.1596, 0.9175], ["O", 0.9354, 0.7454, 0.7041], ["Sc", 0.816, 0.0937, 0.7155], ["Ba", 0.5327, 0.5044, 0.8401], ["Sc", 0.3513, 0.3703, 0.9396], ["O", 0.628, 0.705, 0.7058], ["O", 0.385, 0.3077, 0.7445], ["Sc", 0.9929, 0.6743, 0.7384], ["O", 0.0012, 0.4934, 0.6018], ["O", 0.335, 0.3732, 0.6575], ["O", 0.5137, 0.513, 0.9627], ["Ba", 0.4727, 0.2825, 0.6391], ["Ba", 0.477, 0.9714, 0.8739], ["O", 0.2718, 0.7128, 0.7957], ["O", 0.3488, 0.0729, 0.7802], ["O", 0.843, 0.3279, 0.6453], ["Sc", 0.2273, 0.4967, 0.8847], ["Sc", 0.2227, 0.865, 0.7849], ["O", 0.09, 0.3054, 0.796], ["O", 0.804, 0.9539, 0.7468], ["O", 0.1735, 0.8598, 0.7444], ["O", 0.215, 0.4641, 0.7516], ["O", 0.9948, 0.5241, 0.7623], ["Sc", 0.0646, 0.0788, 0.677], ["O", 0.083, 0.9284, 0.6562], ["O", 0.7931, 0.3635, 0.8669], ["Ba", 0.7198, 0.5307, 0.9346], ["Ba", 0.5634, 0.8243, 0.7749], ["Sc", 0.8351, 0.4951, 0.6229], ["O", 0.3047, 0.1322, 0.6029], ["O", 0.182, 0.3562, 0.6016], ["O", 0.1114, 0.1293, 0.7599], ["Sc", 0.0971, 0.4345, 0.9389], ["O", 0.4777, 0.0123, 0.9623], ["O", 0.8369, 0.8426, 0.9755], ["Sc", 0.8461, 0.2264, 0.8779], ["Sc", 0.6571, 0.8506, 0.6768], ["Sc", 0.018, 0.314, 0.6236], ["O", 0.6295, 0.978, 0.7015], ["O", 0.0303, 0.3693, 0.9014], ["O", 0.9725, 0.1856, 0.8534], ["Sc", 0.0296, 0.4084, 0.733], ["Sc", 0.894, 0.7246, 0.6652], ["Ba", 0.6108, 0.3927, 0.7709], ["O", 0.4899, 0.4954, 0.6045], ["O", 0.3244, 0.8189, 0.6457], ["O", 0.3042, 0.6868, 0.8676], ["O", 0.145, 0.3103, 0.9613], ["Sc", 0.1378, 0.9668, 0.6172], ["O", 0.9835, 0.9743, 0.5991], ["O", 0.3536, 0.2155, 0.9656], ["O", 0.8466, 0.1591, 0.6007], ["Sc", 0.4044, 0.2308, 0.8922], ["Sc", 0.6939, 0.158, 0.6221], ["O", 0.7179, 0.542, 0.6496], ["O", 0.2875, 0.5075, 0.923], ["Sc", 0.3293, 0.1288, 0.8205], ["O", 0.6994, 0.0275, 0.8579], ["O", 0.8188, 0.6696, 0.7542], ["O", 0.9993, 0.6272, 0.6512], ["O", 0.5247, 0.0101, 0.6017], ["Sc", 0.6517, 0.1494, 0.9417], ["Sc", 0.2014, 0.7048, 0.8376], ["O", 0.6028, 0.6401, 0.7925], ["Sc", 0.1227, 0.5096, 0.788], ["Sc", 0.8288, 0.9996, 0.8375], ["Sc", 0.1495, 0.2669, 0.8333], ["Sc", 0.3343, 0.4982, 0.6295], ["O", 0.1616, 0.8974, 0.9634], ["O", 0.6832, 0.3269, 0.9611], ["O", 0.1345, 0.0775, 0.8323], ["O", 0.6716, 0.9907, 0.6437], ["Sc", 0.8418, 0.9845, 0.6237], ["Sc", 0.1668, 0.67, 0.6246], ["Sc", 0.8071, 0.8011, 0.7248], ["O", 0.8755, 0.2273, 0.7487], ["O", 0.4978, 0.4146, 0.9091], ["O", 0.3308, 0.667, 0.6025], ["Sc", 0.806, 0.7053, 0.7966], ["O", 0.0454, 0.5662, 0.7084], ["O", 0.0263, 0.6969, 0.8542], ["O", 0.6766, 0.3206, 0.6031], ["O", 0.7579, 0.52, 0.8135], ["O", 0.5056, 0.6843, 0.6476], ["O", 0.9782, 0.2928, 0.6981], ["O", 0.2613, 0.9133, 0.8285], ["O", 0.0268, 0.8008, 0.7972], ["Sc", 0.2473, 0.0905, 0.7423], ["O", 0.2149, 0.0928, 0.7026], ["O", 0.44, 0.2043, 0.8535], ["O", 0.0594, 0.506, 0.8262], ["O", 0.8764, 0.9707, 0.6948], ["O", 0.0003, 0.1465, 0.6445], ["Ba", 0.2302, 0.8582, 0.6894], ["O", 0.8116, 0.6412, 0.6012], ["Sc", 0.2548, 0.3239, 0.7718], ["Sc", 0.6601, 0.6571, 0.624], ["Ba", 0.9458, 0.0743, 0.9328], ["Sc", 0.044, 0.8663, 0.8351], ["O", 0.1464, 0.8099, 0.6002], ["Sc", 0.4879, 0.8365, 0.6246], ["Sc", 0.3184, 0.0543, 0.9437], ["O", 0.6648, 0.8248, 0.6013], ["O", 0.284, 0.3973, 0.8602], ["O", 0.8415, 0.8183, 0.8337], ["O", 0.8048, 0.1339, 0.9641], ["O", 0.1493, 0.4881, 0.6473], ["O", 0.7837, 0.0097, 0.8], ["Ba", 0.3895, 0.4731, 0.7039], ["Sc", 0.9266, 0.1167, 0.773], ["O", 0.7495, 0.1179, 0.9111], ["Sc", 0.8877, 0.5049, 0.8402], ["Sc", 0.9948, 0.4505, 0.6737], ["O", 0.025, 0.527, 0.9615], ["O", 0.3513, 0.3188, 0.8068], ["O", 0.7945, 0.8213, 0.6489]]}, "definitions": "The barrier for holes is the channel's valence edge less the insulator's, and that for electrons is the insulator's conduction edge less the channel's. By our own rule, the glass's valence edge passes over one filled level for every 20 anions, which in oxides usually puts it 0.2 to 0.7 eV under the highest, and with nitrogen can put it further. Its conduction edge passes over up to as many empty levels that are spread over fewer than ten atoms.", "run_times": ["r²SCAN and HSE06 on the channel's crystal (4 atoms): 11 s on 16 vCPUs (Intel Xeon).", "melt, quench and vibrations of the glass with PET-MAD, 6 runs (108 atoms): 1,109 to 1,247 s each on 4 vCPUs (Intel Xeon).", "r²SCAN relaxation of the glass in the DFT code, 6 runs (108 atoms): 198 to 375 s each on 16 vCPUs (AMD EPYC, Intel Xeon).", "levels of the glass in the DFT code, once with HSE06 and twice with dielectric-dependent PBE0, 6 runs (108 atoms): 497 to 1,147 s each on 16 vCPUs (Intel Xeon).", "melt and quench of the insulator on the channel with PET-MAD, 10 runs (285 atoms): 756 to 1,455 s each on 16 vCPUs (AMD EPYC, Intel Xeon).", "r²SCAN relaxation of the stack in the DFT code, 10 runs (375 atoms): 367 to 1,126 s each on 16 vCPUs (AMD EPYC, Intel Xeon)."]}